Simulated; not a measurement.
{"formula": "C11H11Cl2N3O3", "space_group": "P-1", "property": "orbital make-up of the electronic states", "method": {"name": "r²SCAN+rVV10, with Löwdin's projections of the states", "program": "our DFT code", "known_error": "In our tests on 61 crystals, our DFT code and VASP agreed within 0.05 eV on a centre and 1 point on a share nine times in ten, but another choice of orbitals often changes a share by 10 to 60% of itself, and typically moves a centre by 0.1 eV, or by 0.3 for an early metal's d and 0.7 for a metal's p."}, "notes": ["Our DFT code projects the states on free atoms' orbitals, made orthogonal by Löwdin's method, and our own script averages over energy, so counts and shares are approximate.", "A shell's centre is the mean energy of the middle 80% of its filled states, over all its element's atoms, and its marks are the means around their 10% and 90% points. Its count includes its share of the bonds, so a formally empty shell has one too.", "What a shell has below the lowest energy that is counted, as in the 2s bands of N, O and F, is left out, so its count can be short.", "Energies are from the valence-band top, and states are counted down to −12 eV. A shell may have gaps between its marks, so its centre is a mean and needn't be a level. Weight in a distant band can pull a mark far out, and the centre too.", "The shares of the highest filled and the lowest empty state are means over any states that are degenerate with them. Those within 0.3 eV can differ, since a flatter band nearby can outweigh that state.", "The rest of the states lies in shells that aren't named, such as most elements' outer s, or in no orbital, as between the atoms.", "The remaining notes are on the crystal's structure and ground state.", "In a crystal of molecules, the gap in r²SCAN+rVV10 was typically 35 to 45% narrower than by G₀W₀ in our tests."], "values": {"filled_shells": {"C 2p": {"electrons_per_atom": 2.5, "centre_eV": -5.7, "lower_mark_eV": -9.5, "upper_mark_eV": -1.9}, "H 1s": {"electrons_per_atom": 0.6, "centre_eV": -5.88, "lower_mark_eV": -9.1, "upper_mark_eV": -3.0}, "O 2p": {"electrons_per_atom": 4.6, "centre_eV": -3.41, "lower_mark_eV": -7.0, "upper_mark_eV": -0.9}, "N 2p": {"electrons_per_atom": 3.3, "centre_eV": -5.73, "lower_mark_eV": -10.0, "upper_mark_eV": -0.7}, "Cl 3p": {"electrons_per_atom": 5.0, "centre_eV": -3.62, "lower_mark_eV": -7.0, "upper_mark_eV": -1.9}}, "shares_within_0.3_eV_of_the_valence_band_top_percent": {"C 2p": 51, "N 2p": 19, "O 2p": 19, "Cl 3p": 9, "the rest": 1}, "shares_within_0.3_eV_of_the_conduction_band_bottom_percent": {"C 2p": 54, "O 2p": 25, "N 2p": 14, "Cl 3p": 1, "the rest": 5}, "shares_of_the_highest_filled_state_percent": {"C 2p": 51, "O 2p": 20, "N 2p": 18, "Cl 3p": 9, "the rest": 1}, "shares_of_the_lowest_empty_state_percent": {"C 2p": 54, "O 2p": 24, "N 2p": 13, "Cl 3p": 2, "the rest": 7}}, "structure": {"cell": {"a": 6.007, "b": 8.072, "c": 13.551, "alpha": 109.89, "beta": 98.4, "gamma": 93.55}, "sites": [["C", "2i", 0.0102, 0.2101, 0.1141], ["C", "2i", 0.109, 0.2836, 0.0489], ["C", "2i", 0.1331, 0.2368, 0.2156], ["C", "2i", 0.1729, 0.9288, 0.7451], ["C", "2i", 0.1784, 0.6536, 0.4612], ["C", "2i", 0.242, 0.8018, 0.334], ["C", "2i", 0.3032, 0.9592, 0.8558], ["C", "2i", 0.3218, 0.38, 0.0822], ["C", "2i", 0.347, 0.3351, 0.2513], ["C", "2i", 0.437, 0.4057, 0.1839], ["C", "2i", 0.4437, 0.2145, 0.5364], ["H", "2i", 0.0894, 0.5368, 0.3957], ["H", "2i", 0.1303, 0.1877, 0.3554], ["H", "2i", 0.0534, 0.7389, 0.4944], ["H", "2i", 0.1033, 0.881, 0.3553], ["H", "2i", 0.1737, 0.6832, 0.2643], ["H", "2i", 0.2713, 0.6118, 0.522], ["H", "2i", 0.2977, 0.9035, 0.9906], ["H", "2i", 0.3483, 0.1384, 0.5733], ["H", "2i", 0.3735, 0.8777, 0.3139], ["H", "2i", 0.3925, 0.4356, 0.03], ["H", "2i", 0.4364, 0.3543, 0.3305], ["O", "2i", 0.2526, -0.0117, 0.6844], ["O", "2i", 0.352, 0.261, 0.4635], ["O", "2i", 0.49, 0.0473, 0.8869], ["N", "2i", 0.0351, 0.1672, 0.2812], ["N", "2i", 0.2029, 0.8847, 0.9168], ["N", "2i", 0.3357, 0.7488, 0.4219], ["Cl", "2i", 0.0405, 0.7424, 0.0751], ["Cl", "2i", 0.3011, 0.4662, 0.7725]], "relaxed_in": "r²SCAN+rVV10", "starting_structure": "a measured one from the Crystallography Open Database"}, "ground_state": {"method": "r²SCAN+rVV10", "program": "our DFT code", "energy_above_hull_meV_per_atom": 257, "magnetic_order": "none"}, "notes_on_the_results": {"notes": ["The remaining notes are on the crystal's structure and ground state.", "Its volume ends 8% smaller than in the measured structure from which it began. The calculation leaves out thermal and zero-point expansion."]}, "run_times": {"this_property": ["Our DFT code, r²SCAN+rVV10 single point with density of states (60 atoms, 60 k-points, 350-point k-mesh for the density of states): 2.2 min on 16 vCPUs (AMD EPYC)."]}}